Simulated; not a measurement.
{"formula": "Rb6O2BrCl", "space_group": "Cmmm", "property": "refractive index and optical absorption", "method": {"name": "r²SCAN+rVV10 by independent particles, moved to HSE06's gap, without excitons, local fields, phonons or spin–orbit coupling", "program": "dft", "known_error": "In our tests on 54 crystals with direct gaps over 1.2 eV, it missed the refractive index measured below the gap by 3% on average, while Abbe numbers were about a quarter too high, and absorption near the edge was often only half the measured."}, "notes": ["The onsets share the error of HSE06's gap. In our tests on 150 semiconductors to which it gave 1 to 4 eV, HSE06 missed the measured gap by 0.3 eV on average, and was up to about 1 eV too narrow in ionic ones."], "caution": "The crystal's structure or ground state is in some doubt; see the notes after the results.", "structure": {"cell": {"a": 10.551, "b": 10.544, "c": 5.56}, "sites": [["Rb", "4e", 0.25, 0.25, 0], ["Rb", "4h", 0.3156, 0, 0.5], ["Rb", "4j", 0, 0.1912, 0.5], ["O", "4f", 0.25, 0.25, 0.5], ["Br", "2a", 0, 0, 0], ["Cl", "2b", 0.5, 0, 0]], "relaxed_in": "r²SCAN+rVV10", "starting_structure": "a calculated one, made by putting other elements into a structure from the Materials Project or the Crystallography Open Database and relaxing it with the learned potential PET-OMat"}, "values": {"refractive_index_at_long_wavelengths": 1.66, "electronic_permittivity": 2.76, "refractive_index_at_589_nm": 1.73, "refractive_index_at_589_nm_by_polarisation": {"along a": 1.72, "along b": 1.74, "along c": 1.72}, "birefringence_at_long_wavelengths": 0.016, "birefringence_at_589_nm": 0.02, "abbe_number": null, "onset_of_direct_absorption_at_1_per_μm_eV": 1.92, "onset_above_band_gap_eV": 0.08, "onset_of_direct_absorption_at_10_per_μm_eV": 4.74, "direct_absorption_at_589_nm_per_μm": 2.0, "efficiency_of_an_ideal_solar_cell_0.5_μm_thick_by_direct_absorption_percent": 21.3}, "ground_state": {"method": "r²SCAN+rVV10", "program": "dft", "energy_above_hull_meV_per_atom": 30, "magnetic_order": "none"}, "notes_on_the_results": {"notes": ["Every transition is moved up by 0.88 eV, which makes the least direct gap 1.84 eV, as in HSE06. That is also its band gap.", "The transition across r²SCAN+rVV10's least direct gap, at Γ, is weak: its Kane energy 2|p|²/m is 0.15 eV, as a mean over polarisations (0.44 along a, 0.00 along b and 0.00 along c). No transition at that point up to 3.0 eV higher has a mean Kane energy of 1 eV.", "The polarisations' onsets lie close together: their spread, from where one reaches 1 per μm to where all do, is 0.06 eV.", "Up to 9 eV, the mean ε₂, smoothed by 0.1 eV, has peaks of 0.76 at 4.9 eV and 2.5 at 8.3 eV.", "Light of 589 nm lies above the direct gap, so the index there is the real part of a complex one, which we haven't tested and which can change fast with the wavelength. The mean index doesn't rise from 656 nm to 486, where it is 1.77 and 1.69, so it has no Abbe number.", "Sunlight (AM1.5G) offers 18.5 mA/cm² above the band gap of 1.84 eV, of which a film 500 nm thick on a mirror, with no reflection at its front, absorbs 15.1. With only the radiative loss of a perfect absorber with that gap, a film's efficiency would be 21.3%.", "The remaining notes are on the crystal's structure and ground state.", "At its size, the gap in r²SCAN+rVV10 is typically 20 to 40% too narrow, by our tests, and can be under half the real one."]}, "run_times": {"this_property": ["HSE06 single point with band energies (10 atoms, 54 k-points, bands at 3 k-points): 30 s on 16 vCPUs (Intel Xeon).", "r²SCAN+rVV10 single point with independent-particle optics (10 atoms, 120 k-points, 60-point k-mesh for the optics, 95 bands, k·p interpolation between the k-points): 47 s on 4 vCPUs (Intel Xeon).", "r²SCAN+rVV10 single point with independent-particle optics (10 atoms, 120 k-points, 1 k-point for the optics, 17 empty bands): 44 s on 4 vCPUs (Intel Xeon).", "Together these used 14 vCPU-minutes."]}}